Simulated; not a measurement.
{"material": "amorphous Zn₈₀Ga₂₀ oxide", "nominal_atomic_percent": {"Ga": 9.52, "O": 52.38, "Zn": 38.1}, "how_its_cells_were_made": "The learned potential PET-MAD-S 1.6 cooled 6 melts of about 104 atoms (starting temperature 2700 to 3100 K) at 60 to 200 K/ps, with its pressure corrected to DFT's, to 45% of their starting temperature, and then to 300 K in a few ps. VASP, in r²SCAN+rVV10 without spin, then relaxed each glass's atoms and volume at 0 K. Springs kept the hot anions from pairing. So fast a quench leaves more disorder than a real glass has, and the composition may really crystallise or unmix.", "cell": "Number 1 of 6. One cell's values scatter about the glass's.", "atoms_in_the_cell": {"Ga": 10, "O": 54, "Zn": 39}, "structure": {"method": "A learned potential's quench, last relaxed in r²SCAN+rVV10 by our DFT code.", "cubic_cell_side_angstrom": 10.752, "positions_angstrom": {"Ga": [[10.26, 7.96, 1.79], [4.84, 5.65, 7.67], [7.95, 4.51, 7.7], [8.58, 1.59, 6.54], [1.21, 0.46, 9.3], [4.29, 8.59, 1.53], [3.05, 1.65, 4.36], [3.41, 9.31, 4.25], [4.83, 7.82, 9.52], [0.08, 2.12, 1.12]], "O": [[5.76, 6.25, 9.68], [0.62, 9.19, 0.99], [3.51, 4.79, 8.72], [4.8, 7.92, 4.68], [2.24, 9.05, 5.67], [0.71, 3.61, 1.97], [6.22, 4.68, 4.35], [2.09, 9.62, 9.08], [4.26, 1.72, 9.31], [7.09, 2.18, 5.58], [8.08, 4.93, 1.66], [6.14, 4.14, 7.66], [5.94, 9.25, 9.7], [0.87, 6.62, 9.69], [4.12, 5.09, 6.04], [6.01, 8.02, 1.82], [7.78, 7.42, 3.98], [1.72, 2.84, 4.77], [10.17, 0.36, 9.0], [3.56, 7.76, 0.08], [1.51, 1.23, 0.27], [8.18, 10.37, 0.89], [3.13, 5.27, 3.47], [9.77, 8.44, 6.37], [0.91, 3.78, 9.7], [8.69, 5.61, 6.45], [5.08, 10.27, 6.96], [3.76, 2.14, 2.68], [2.28, 0.11, 3.55], [6.41, 6.87, 6.91], [10.27, 1.1, 2.6], [0.39, 6.3, 1.85], [0.89, 4.44, 6.82], [8.03, 10.63, 6.96], [4.26, 1.87, 5.73], [10.4, 8.73, 3.51], [7.08, 1.96, 2.59], [7.58, 10.27, 4.15], [6.88, 1.09, 9.47], [8.74, 5.21, 9.27], [9.26, 2.48, 0.23], [8.66, 8.34, 8.97], [9.45, 3.96, 4.1], [6.16, 3.78, 10.7], [8.78, 7.43, 0.82], [3.0, 4.28, 0.55], [4.44, 10.49, 1.21], [4.91, 10.46, 3.98], [10.23, 1.51, 5.79], [8.75, 2.88, 7.87], [2.93, 8.32, 2.75], [1.97, 1.54, 7.99], [4.0, 7.53, 7.89], [0.93, 6.27, 4.79]], "Zn": [[4.67, 6.0, 4.34], [7.59, 8.81, 0.0], [1.89, 6.68, 3.09], [3.83, 1.06, 7.48], [9.73, 6.91, 9.77], [6.3, 8.84, 3.63], [5.26, 0.34, 10.34], [5.4, 3.49, 5.79], [2.75, 2.99, 9.63], [1.6, 5.24, 8.42], [2.77, 3.78, 2.37], [9.87, 3.44, 9.34], [7.31, 5.4, 10.57], [2.29, 4.78, 5.36], [0.89, 2.48, 6.71], [10.65, 2.37, 4.08], [1.69, 8.26, 10.43], [9.92, 4.84, 2.42], [0.6, 8.08, 5.29], [7.47, 6.68, 2.23], [2.66, 8.92, 7.46], [7.52, 3.06, 1.09], [8.29, 7.38, 7.35], [6.63, 10.35, 8.19], [9.6, 9.74, 7.82], [1.23, 5.14, 0.39], [2.81, 0.72, 1.6], [5.24, 8.37, 6.5], [4.53, 4.96, 10.52], [7.21, 6.09, 5.21], [7.58, 3.31, 3.97], [5.95, 2.75, 9.06], [6.13, 0.44, 5.4], [0.64, 10.22, 2.72], [8.67, 0.72, 10.18], [8.83, 8.98, 4.75], [10.3, 5.11, 5.51], [5.42, 1.01, 2.6], [8.36, 0.39, 2.6]]}}, "density": {"method": "The volume that VASP's r²SCAN+rVV10 gave after the learned potential's quench.", "known_error": "It was 4% from the measured density (root mean square) in 45 oxide glasses and dense films.", "g_per_cm3": 5.49}, "thermal_conductivity": {"method": "Calculated by the harmonic theory of Allen and Feldman, in r²SCAN+rVV10 without spin, by our plane-wave PAW DFT code. That relaxed the cell's atoms again at its volume, to 0.003 eV/Å, and found its force constants by perturbation theory, at 500 eV and Γ. They were interpolated to 4×4×4 wavevectors, with the long-ranged forces of the Born charges. A mode's diffusivity sums its couplings to the others by the heat flux, and we gave that sum's delta function a Gaussian's standard deviation of 0.91 meV, which is four spacings of the lower half of the modes. The modes have Bose–Einstein statistics, and the structure is frozen at every temperature. Anharmonicity, the long free paths of sound waves, any electrons' heat and a film's interfaces are left out.", "known_error": "It usually reads low, and it failed its check on films. For about 55 bulk oxide glasses at room temperature, it gave a median 0.8 of the measured value, and 0.65 to 1.1 for eight in ten. About a quarter of those were measured as diffusivities, which we multiplied by our own heat capacities. For 19 oxide and nitride films the median was 0.8 too, but that range was 0.5 to 1.6, and it predicted the changes between one laboratory's films no better than assuming none. In–Zn and In–Ga–Zn oxides read 0.45 to 0.75, and no oxide of Hf or Zr could be checked. Other temperatures are nearly unchecked, and the cold values can be much lower still, as Si₃N₄'s was at 100 K.", "at_300_k_w_per_m_k": 0.833, "along_x_y_and_z_at_300_k_w_per_m_k": [0.864, 0.799, 0.836], "by_temperature_w_per_m_k": {"100 K": 0.509, "150 K": 0.647, "200 K": 0.735, "250 K": 0.793, "300 K": 0.833, "400 K": 0.88, "500 K": 0.905, "600 K": 0.92}}, "dielectric_response": {"method": "Perturbation theory in r²SCAN+rVV10 by our DFT code, on a shifted 2×2×2 mesh, with the ions' part from the harmonic modes at Γ. One soft mode can dominate that part in a cell.", "known_error": "These weren't themselves checked against measurements. In 356 oxide cells both constants were a median 2% above those of a method in VASP, whose static constant erred by about 25% against measured oxides. That one was 1.6 to 1.8 times too high for five of nine films with much La or Zr, and only 0.4 to 0.6 of the four highest measured constants, those of Nb₂O₅, SrTa₂O₆, LaLuO₃ and a bismuth borate.", "electronic_dielectric_constant": 4.09, "static_dielectric_constant": 11.9, "mean_born_charges_e": {"Ga": 2.85, "O": -2.04, "Zn": 2.09}}, "notes_on_the_results": {"remarks": ["1 of the 6 melts showed Bragg peaks at first, and ended amorphous only when cooled again, faster."]}, "run_times": ["r²SCAN+rVV10 relaxation, perturbation theory with a field and Allen–Feldman sums in our DFT code (103 atoms): 778 s on 16 vCPUs (AMD EPYC)."]}